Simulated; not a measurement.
{"formula": "C5H4N4S", "space_group": "Ibam", "property": "spin–orbit splittings at the band edges", "method": {"name": "r²SCAN with spin–orbit coupling", "program": "dft", "known_error": "In our tests on 11 semiconductors with no atom heavier than tellurium, r²SCAN's split-off energies were typically 5% under the measured ones (in Carrier and Wei, arXiv:cond-mat/0403409), while its gaps are usually too narrow, and its spin splittings have had only one test against measurement (Sakano et al., arXiv:1205.3005)."}, "notes": ["The bands, and so the gap, were made self-consistent with spin–orbit coupling, with no atom moved.", "The crystal has an inversion, which with time reversal keeps every level twofold, so no band's spins are split.", "Coordinates of k are in the reciprocal axes of the conventional cell.", "The remaining notes are on the crystal's structure and ground state.", "In a crystal of molecules, the gap in r²SCAN+rVV10 was typically 35 to 45% narrower than by G₀W₀ in our tests."], "structure": {"cell": {"a": 13.176, "b": 14.469, "c": 6.338}, "sites": [["C", "8j", 0.1247, 0.1826, 0], ["C", "8j", 0.154, 0.0317, 0], ["C", "8j", 0.1996, 0.634, 0], ["C", "8j", 0.2005, 0.4532, 0], ["C", "8j", 0.2403, 0.5434, 0], ["H", "8j", 0.0664, 0.9088, 0], ["H", "8j", 0.0755, 0.2425, 0], ["H", "8j", 0.1219, 0.4316, 0], ["H", "8j", 0.2487, 0.2692, 0], ["N", "8j", 0.0835, 0.1002, 0], ["N", "8j", 0.1363, 0.9402, 0], ["N", "8j", 0.2252, 0.2004, 0], ["N", "8j", 0.2249, 0.8918, 0], ["S", "8j", 0.078, 0.6632, 0]], "relaxed_in": "r²SCAN+rVV10", "starting_structure": "a measured one from the Crystallography Open Database"}, "values": {"r²SCAN_gap_without_the_coupling_eV": 2.41, "r²SCAN_gap_with_the_coupling_eV": 2.41, "valence_top_at": "near k = (0, 0.67, 0)", "conduction_bottom_at": "zone-boundary point k = (0, 1, 0)", "valence_spin_splitting_meV": 0, "valence_spin_splitting_coefficient_α_eV_Å": 0, "conduction_spin_splitting_meV": 0, "conduction_spin_splitting_coefficient_α_eV_Å": 0}, "ground_state": {"method": "r²SCAN+rVV10", "program": "dft", "energy_above_hull_meV_per_atom": 192, "magnetic_order": "none"}, "notes_on_the_results": {"notes": ["Without the coupling, neither edge is a threefold level that lies clear of the other bands, so no split-off energy is given."]}, "run_times": {"this_property": ["r²SCAN single point, 2 runs (56 atoms): 7 s (24 k-points) and 11 s (81 k-points) on 16 vCPUs (AMD EPYC).", "r²SCAN single point with band energies, 2 runs (56 atoms, 24 k-points): 8 s (bands at 13 k-points) and 16 s (bands at 59 k-points) on 16 vCPUs (AMD EPYC).", "r²SCAN+SOC single point with band energies (56 atoms, 24 k-points, with a search for the band edges over many further k-points): 30 s on 16 vCPUs (AMD EPYC).", "Together these used 19 vCPU-minutes."]}}